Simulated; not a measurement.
{"formula": "BaMgIn11", "space_group": "C2/m", "property": "plasma frequency and Fermi velocity", "method": {"name": "r²SCAN", "program": "The DFT code and BoltzTraP2 26.3.1", "known_error": "In our tests on 28 metals, its plasma frequencies missed the measured ones by 13% in the median and were mostly too high, most of all in the magnets Fe and FeSn, at 1.7 and 2.6 times the measured."}, "notes": ["BoltzTraP2 interpolated the bands from 10356 irreducible k-points. The sums over the Fermi surface are at 300 K, without spin–orbit coupling. The plasma frequency is Drude's, unscreened. All electrons are taken to have one mean free path λ, which isn't calculated. Correlations that make electrons heavier are left out."], "values": {"plasma_frequency_eV": 5.32, "rms_fermi_velocity_1e5_m_per_s": 8.54, "resistivity_times_mean_free_path_1e-16_ohm_m2": 15.7, "lowest_plasma_frequency_eV": 5.2, "highest_plasma_frequency_eV": 5.56, "resistivity_times_mean_free_path_along_best_axis_1e-16_ohm_m2": 14.7, "resistivity_times_mean_free_path_along_worst_axis_1e-16_ohm_m2": 16.3}, "structure": {"cell": {"a": 6.058, "b": 14.241, "c": 8.768, "beta": 108.4}, "sites": [["Ba", "2a", 0, 0, 0], ["Mg", "2d", 0, 0.5, 0.5], ["In", "2c", 0, 0, 0.5], ["In", "4e", 0.25, 0.25, 0], ["In", "8j", 0.1147, 0.3904, 0.2275], ["In", "8j", 0.1964, 0.1777, 0.3605]], "relaxed_in": "r²SCAN", "starting_structure": "a calculated one from the Alexandria database"}, "ground_state": {"method": "r²SCAN", "program": "dft", "energy_above_hull_meV_per_atom": 53, "magnetic_order": "none"}, "notes_on_the_results": {"notes": ["The plasma frequency is 5.56 eV at 10° from [101] and 5.20 across that direction, with a root mean square of 5.32. On their own k-mesh, these sums have 0.41 states per eV and atom at the Fermi level.", "The resistivity times λ is 14.7 × 10⁻¹⁶ Ω m² at 17° from [101], 16.1 along b and 16.3 at 5° from [10−1], with a harmonic mean of 15.7."]}, "run_times": {"this_property": ["r²SCAN single point with band energies, 17 runs (13 atoms, 160 k-points): from 22 s (bands at 77 k-points) to 1.9 min (bands at 1,953 k-points) on 16 vCPUs, summing to 19 min.", "BoltzTraP2, band interpolation and Boltzmann transport, 4 runs (13 atoms): from 6 s (8 bands, 186 irreducible k-points) to 18 s (8 bands, 1,412 irreducible k-points) on 4 vCPUs (AMD EPYC), summing to 43 s.", "BoltzTraP2, band interpolation and Boltzmann transport, 2 runs (13 atoms, 8 bands): 40 s (3,906 irreducible k-points) and 5.2 min (10,356 irreducible k-points) on 32 vCPUs (AMD EPYC).", "Together these used 8.4 vCPU-hours."]}}